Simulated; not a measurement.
{"formula": "NaCu2CmF8", "space_group": "I422", "property": "magnetic ground state among collinear orders", "method": {"name": "r²SCAN", "program": "dft", "known_error": "On compounds of Ce, Yb and the actinides in our tests, it told rightly whether a magnet has a net moment or is an antiferromagnet in 29 of 41, and gave moments to 30 of 43 that have no magnetic order."}, "notes": ["The moments are spins alone, and a site's is that within a sphere whose radius is about 0.4 of its atom's shortest bond.", "The values with spin–orbit coupling rest on a further run, with no atom moved and the spins started along c. All the others leave it out.", "Nearly all the compounds of Cm from which the hull is built are copies of like elements' compounds, so a missing competing phase is likelier than usual.", "With spin–orbit coupling a gap in r²SCAN is usually too narrow, so it needn't be nearer the real one than the gap without."], "caution": "Some of these results are doubtful; see the notes after them.", "values": {"magnetic_order": "ferrimagnetic", "kind_of_order_is_decided_in_this_method": true, "net_moment_μB_per_formula_unit": 5.0, "magnetisation_T": 0.38, "site_moments_μB": {"Cu": -0.76, "Cm": 6.44, "F": -0.05}, "with_spin_orbit": {"sizes_of_spin_moments_μB": {"Cu": 0.75, "Cm": 6.26}, "net_spin_moment_μB_per_formula_unit": 4.84}, "without_it_on_the_same_k_points": {"sizes_of_spin_moments_μB": {"Cu": 0.76, "Cm": 6.44}, "net_spin_moment_μB_per_formula_unit": 5.0}, "list_of_orders": [{"order": "the ground state's order (spins opposed in all of the Cm–Cu pairs at 3.77 Å, none of the Cu–Cu pairs at 3.85 Å and none at 5.21 Å)", "energy_meV_per_magnetic_atom": -15.9}, {"order": "spins opposed in 3/4 of the Cm–Cu pairs at 3.77 Å, half of the Cu–Cu pairs at 3.85 Å and half at 5.21 Å", "energy_meV_per_magnetic_atom": -12.5}, {"order": "spins opposed in half of the Cm–Cu pairs at 3.77 Å, none of the Cu–Cu pairs at 3.85 Å and all at 5.21 Å", "energy_meV_per_magnetic_atom": -9.2}, {"order": "parallel spins", "energy_meV_per_magnetic_atom": 0}]}, "structure": {"cell": {"a": 5.443, "c": 10.421}, "sites": [["Na", "2a", 0, 0, 0], ["Cu", "4d", 0, 0.5, 0.25], ["Cm", "2b", 0, 0, 0.5], ["F", "16k", 0.1723, 0.3189, 0.6237]], "relaxed_in": "r²SCAN", "starting_structure": "a calculated one, made by putting other elements into a structure from the Materials Project or the Crystallography Open Database, with its cell estimated from like compounds, by learned potentials and a fit to DFT's volumes"}, "ground_state": {"method": "r²SCAN", "program": "dft", "energy_above_hull_meV_per_atom": 0}, "notes_on_the_results": {"notes": ["By their coarse meshes of k-points, the list's energies can be several meV off.", "Spins are opposed in all of the Cm–Cu pairs at 3.77 Å and in none of the Cu–Cu pairs at 3.85 Å.", "This is the lowest state found from nine collinear starts. The list's distances and energies, per Cu or Cm atom, are from rougher runs with fewer k-points, on the structure relaxed from parallel spins. With the two compared states relaxed and with the full k-points, this state lies 16.3 meV per Cu or Cm atom below parallel spins. The list leaves out further states, from −9.0 up.", "Without a U, the gap in r²SCAN of a compound with moments on an open d shell can be several times too narrow."]}}